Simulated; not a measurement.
{"formula": "MgCr2SnSe6", "space_group": "R3", "property": "magnetic ordering temperature, exchange couplings and magnons", "method": {"name": "r²SCAN fit to collinear orders' energies, with a classical Monte Carlo", "program": "The DFT code and UppASD 6.0.2", "known_error": "On insulators in our tests, it came within a quarter of the measured ordering temperature for 8 of 17, and was mostly too high."}, "notes": ["The couplings are from the energies of collinear orders, with the relaxed crystal held. 17 runs were made, in cells of up to 20 atoms. The k-meshes have 48 to 98 points.", "The Curie–Weiss temperature is much rougher than an ordering temperature, and can have the wrong sign where couplings compete.", "A coupling's neighbours are the number of such pairs that an atom of its first site has, on average.", "With the same couplings, quantum spins S would have mean-field and Curie–Weiss temperatures (S + 1)/S times as large as these classical ones.", "For Cr, Mn, Fe and Ni, r²SCAN's couplings are about 1.2 to 2.2 times too strong (judging by Alaei et al., arXiv:2504.15764). Classical spins order too low, which partly hides that in the temperature.", "An element's sites are numbered as they come in the structure.", "The values leave out spin–orbit coupling.", "The remaining notes are on the crystal's structure and ground state.", "With spin–orbit coupling a gap in r²SCAN is usually too narrow, so it needn't be nearer the real one than the gap without.", "r²SCAN can choose the wrong magnetic order, or give one to a crystal that really has none."], "caution": "Some of these results are doubtful; see the notes after them.", "structure": {"cell": {"a": 6.59, "c": 17.684}, "sites": [["Mg", "3a", 0, 0, 0], ["Cr", "3a", 0, 0, 0.2018], ["Cr", "3a", 0, 0, 0.7013], ["Sn", "3a", 0, 0, 0.5048], ["Se", "9b", 0.0403, 0.3481, 0.2746], ["Se", "9b", 0.0426, 0.6879, 0.7731]], "relaxed_in": "r²SCAN", "starting_structure": "a calculated one from the Alexandria database"}, "values": {"curie_temperature_K": 101, "mean_field_temperature_K": 145, "curie_weiss_temperature_K": 144, "model_keeps_the_order": true, "magnon_bandwidth_meV": 52, "spin_wave_stiffness_meV_Å2": 87, "exchange_stiffness_pJ_per_m": 0.94, "mean_spins_with_what_they_induce_μB": {"Cr1": 3.0, "Cr2": 3.0}, "chief_couplings": [{"pair": "Cr1–Cr2", "distance_Å": 4.81, "neighbours": 3, "J_meV": 7.45}, {"pair": "Cr1–Cr2", "distance_Å": 4.81, "neighbours": 3, "J_meV": 5.63}, {"pair": "Cr1–Cr1", "distance_Å": 6.59, "neighbours": 6, "J_meV": -1.57}, {"pair": "Cr1–Cr1", "distance_Å": 7.02, "neighbours": 6, "J_meV": 0.93}]}, "ground_state": {"method": "r²SCAN", "program": "dft", "energy_above_hull_meV_per_atom": 82, "magnetic_order": "ferromagnetic"}, "notes_on_the_results": {"notes": ["They are fitted to E = −Σ J e·e over pairs of unit vectors, so a positive J favours parallel spins. There are 7 couplings, out to 8.2 Å, which take in those of longer bonds. Of the couplings, 3 are too small to tell from none, and taken as none. The fit has no separate term for one bond within that reach, at 8.16 Å, so its coupling is either missing or taken in by others. The fit misses the energies by 1.3 meV per spin, where those energies span 40 meV per spin. So large a misfit could hide weak couplings that matter, so the results are rough.", "All of one atom's couplings add up to: Cr1 +35.4, Cr2 +39.2 meV.", "In the model this order is stable against every small turn, so no spiral, canting or other order lies lower.", "The magnons are from linear spin-wave theory without anisotropy. Their stiffness is the geometric mean of three principal values that run from 67 to 140 meV Å².", "The remaining notes are on the crystal's structure and ground state.", "Without a U, the gap in r²SCAN of a compound with moments on an open d shell can be several times too narrow."]}, "run_times": {"this_property": ["r²SCAN single point, 2 runs (10 atoms, 98 k-points, spin-polarised): 23 s each on 4 vCPUs (AMD EPYC).", "r²SCAN single point, 15 runs (20 atoms, spin-polarised): from 11 s (49 k-points) to 40 s (48 k-points) on 16 vCPUs, summing to 6.2 min.", "UppASD, classical Heisenberg Monte Carlo temperature scan with the model's ground state and spin waves (2 spins and 12 couplings per cell, supercells of some thousands of spins): 30 s on 16 vCPUs (AMD EPYC).", "Together these used 1.8 vCPU-hours."]}}